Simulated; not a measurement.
{"formula": "ScCuGa", "space_group": "Pnma", "property": "relaxed structure and formation energy", "method": {"name": "r²SCAN", "program": "dft", "known_error": "On alloys and other crystals with few anions or none in our tests, it missed measured formation enthalpies by 0.05 eV per atom and volumes by 1.5% on average. Its competing phases and elements may have used any of our builds. Put on one zero, their energies agreed within 0.13 meV per atom in nine of ten, but about one magnetic run in fifty ended in another state."}, "notes": ["A learned potential took the relaxation's first steps, and DFT finished it. No distortion of lower symmetry was looked for, except any that an order of spins or orbitals brings, so the crystal may be unstable against one.", "The hull is built from a list of measured and predicted phases of these elements, in the same method. Most of those were relaxed by a learned potential and then loosely by DFT, which in a few left the potential's cell as it was.", "In our tests the cohesive energies of 22 transition metals missed by 0.4 eV per atom on average, and a compound carries its elements' errors in proportion.", "The states at the Fermi level are averaged over about 0.1 eV.", "The formation energy is relative to hcp Sc (ferromagnetic in r²SCAN, unlike the real metal; the moments lower that metal by about 40 meV per Sc atom), fcc Cu and α-Ga."], "structure": {"cell": {"a": 6.505, "b": 4.185, "c": 7.21}, "sites": [["Sc", "4c", 0.0044, 0.25, 0.2172], ["Cu", "4c", 0.2946, 0.25, 0.9172], ["Ga", "4c", 0.2061, 0.25, 0.5867]], "relaxed_in": "r²SCAN", "before_relaxation": {"source": "a calculated one from the Alexandria database", "space_group": "Pnma", "cell": {"a": 6.535, "b": 4.233, "c": 7.269}, "sites": [["Sc", "4c", 0.0047, 0.25, 0.2175], ["Cu", "4c", 0.2923, 0.25, 0.917], ["Ga", "4c", 0.2065, 0.25, 0.5865]]}}, "values": {"formation_energy_eV_per_atom": -0.559, "energy_above_hull_meV_per_atom": 0, "cohesive_energy_eV_per_atom": 4.15, "band_gap_eV": 0.0, "states_at_fermi_level_per_eV_per_atom": 0.42, "unenhanced_sommerfeld_coefficient_mJ_per_K2_per_mol_of_atoms": 0.98, "density_g_per_cm3": 6.03, "volume_Å3_per_atom": 16.36, "magnetic_order": "none", "dimensions_of_bonding": 3, "is_polar": false, "nearest_neighbours_Å": {"Cu–Ga": 2.42, "Sc–Cu": 2.86}, "neighbours": {"Sc": "6 Cu at 2.86 to 3.02 Å, 6 Ga (2 at 2.87, 1 at 2.93 and 3 at 2.97 Å) and 2 Sc at 3.29 Å", "Cu": "4 Ga (2 at 2.42, 1 at 2.45 and 1 at 2.68 Å) and 6 Sc at 2.86 to 3.02 Å", "Ga": "4 Cu (2 at 2.42, 1 at 2.45 and 1 at 2.68 Å) and 6 Sc (2 at 2.87, 1 at 2.93 and 3 at 2.97 Å)"}, "shortest_distances_of_other_pairs_Å": {"Cu–Cu": 3.6, "Ga–Ga": 3.62}, "lowest_mixture_of_other_formulas": [{"formula": "Sc3Cu2Ga3", "space_group": "Cmcm", "share_of_atoms": 0.533, "formation_energy_eV_per_atom": -0.574, "structure_is_from": "Alexandria"}, {"formula": "Sc2CuGa3", "space_group": "P3m1", "share_of_atoms": 0.267, "formation_energy_eV_per_atom": -0.629, "structure_is_by_analogy": true}, {"formula": "Sc2Cu7", "space_group": "C2/m", "share_of_atoms": 0.2, "formation_energy_eV_per_atom": -0.219, "structure_is_from": "our own calculations"}], "energy_above_that_mixture_meV_per_atom": -42}, "notes_on_the_results": {"notes": ["Another structure of this formula, one from Alexandria in space group Imm2, lies 2 meV per atom below the crystal, which counts as a tie, and has nearly the same volume.", "No lower state came from starting with parallel or opposed spins."]}, "run_times": {"relaxation_and_ground_state": ["The learned potential PET-MAD, first guess at the structure, which DFT may not use (12 atoms): 18 s on 4 vCPUs (AMD EPYC).", "r²SCAN single point, 10 runs (12 atoms): from 13 s (168 k-points, light settings) to 40 s (450 k-points) on 4 vCPUs (Intel Xeon), summing to 4.2 min.", "r²SCAN single point, 3 runs (spin-polarised, light settings): from 8 s (12 atoms, 168 k-points) to 32 s (24 atoms, 105 k-points) on 16 vCPUs (AMD EPYC), summing to 67 s.", "r²SCAN relaxation (12 atoms, 192 k-points, 5 steps): 20 s on 16 vCPUs (Intel Xeon).", "r²SCAN single point with band energies (12 atoms, 224 k-points, bands at 222 k-points): 8 s on 16 vCPUs (AMD EPYC).", "Together these used 43 vCPU-minutes."]}}